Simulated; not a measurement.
{"formula": "Pd3PtIn2", "space_group": "Cmmm", "property": "Bader charges", "method": {"name": "r²SCAN, with Bader's analysis of the density", "program": "our DFT code", "known_error": "In our tests on over 100 crystals, our DFT code's and VASP's mean charges of an element differed by 0.01 e in the median, and by about 0.3 e at most, in perchlorates, where our DFT code's match a calculation with all the electrons."}, "notes": ["Sites are numbered by element in the order of the structure's list, and are given only where an element's atoms differ by 0.05 e or more.", "A Bader charge is not an oxidation state: in a salt it's usually smaller, and in an alloy it also counts how the atoms share the space.", "Our own script averages the atoms' charges, and gives any maximum of the density on a bond between two like atoms of a non-metal or metalloid to those atoms.", "Electrons between the atoms, as in an electride, count as an atom's unless the density has a maximum there.", "The values leave out spin–orbit coupling."], "structure": {"cell": {"a": 4.112, "b": 12.332, "c": 3.914}, "sites": [["Pd", "2a", 0, 0, 0], ["Pd", "4i", 0, 0.3304, 0], ["Pt", "2c", 0.5, 0, 0.5], ["In", "4j", 0, 0.1555, 0.5]], "relaxed_in": "r²SCAN", "starting_structure": "a calculated one from the Alexandria database"}, "values": {"mean_charges_e": {"Pd": -0.32, "Pt": -0.63, "In": 0.8}, "charges_of_unlike_sites_e": {"Pd1": -0.23, "Pd2": -0.37}, "mean_basin_volumes_Å3": {"Pd": 16.8, "Pt": 18.9, "In": 15.1}}, "ground_state": {"method": "r²SCAN", "program": "our DFT code", "energy_above_hull_meV_per_atom": 41, "magnetic_order": "none"}, "run_times": {"this_property": ["Our DFT code, r²SCAN single point with Bader charges (6 atoms, 864 k-points): 31 s on 4 vCPUs (AMD EPYC)."]}}